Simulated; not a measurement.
{"formula": "Y8Ge3TeSe4", "space_group": "R-3m", "property": "plasma frequency and Fermi velocity", "method": {"name": "r²SCAN+rVV10", "program": "The DFT code and BoltzTraP2 26.3.1", "known_error": "In our tests on 28 metals, its plasma frequencies missed the measured ones by 13% in the median and were mostly too high, most of all in the magnets Fe and FeSn, at 1.7 and 2.6 times the measured."}, "notes": ["BoltzTraP2 interpolated the bands from 417 irreducible k-points. The sums over the Fermi surface are at 300 K, without spin–orbit coupling. The plasma frequency is Drude's, unscreened. All electrons are taken to have one mean free path λ, which isn't calculated. Correlations that make electrons heavier are left out."], "values": {"plasma_frequency_eV": 3.55, "rms_fermi_velocity_1e5_m_per_s": 7.36, "resistivity_times_mean_free_path_1e-16_ohm_m2": 28.9, "lowest_plasma_frequency_eV": 3.54, "highest_plasma_frequency_eV": 3.57, "resistivity_times_mean_free_path_along_best_axis_1e-16_ohm_m2": 28.8, "resistivity_times_mean_free_path_along_worst_axis_1e-16_ohm_m2": 28.9}, "structure": {"cell": {"a": 8.301, "c": 20.242}, "sites": [["Y", "6c", 0, 0, 0.2454], ["Y", "18h", 0.1588, 0.8412, 0.0856], ["Ge", "9d", 0.5, 0, 0.5], ["Te", "3b", 0, 0, 0.5], ["Se", "3a", 0, 0, 0], ["Se", "9e", 0.5, 0, 0]], "relaxed_in": "r²SCAN+rVV10", "starting_structure": "a calculated one from the Alexandria database"}, "ground_state": {"method": "r²SCAN+rVV10", "program": "dft", "energy_above_hull_meV_per_atom": 26, "magnetic_order": "none"}, "notes_on_the_results": {"notes": ["The plasma frequency is 3.54 eV in the ab plane and 3.57 along c, with a root mean square of 3.55. On their own k-mesh, these sums have 0.22 states per eV and atom at the Fermi level.", "The resistivity times λ is 28.9 × 10⁻¹⁶ Ω m² in the ab plane and 28.8 along c, with a harmonic mean of 28.9."]}, "run_times": {"this_property": ["r²SCAN+rVV10 single point with band energies, 7 runs (16 atoms, 5×5×5 k-mesh): from 13 s (bands at 32 k-points) to 66 s (bands at 417 k-points) on 16 vCPUs (AMD EPYC), summing to 4.1 min.", "BoltzTraP2, band interpolation and Boltzmann transport, 4 runs (16 atoms): from 3 s (3 bands, 32 irreducible k-points) to 4 s (4 bands, 146 irreducible k-points) on 4 vCPUs (AMD EPYC), summing to 14 s.", "Together these used 67 vCPU-minutes."]}}